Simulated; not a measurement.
{"formula": "PbO", "space_group": "P4/nmm", "property": "core-level shift in X-ray photoemission", "of": {"line": "O 1s", "reference": "IrO₂, in space group 136"}, "method": {"name": "r²SCAN without spin–orbit coupling, with a core electron taken out of one atom in a supercell of 32 atoms, and the valence electrons relaxed (ΔSCF). Our own script subtracts the reference crystal's result", "program": "VASP 6.6.1, with our DFT code and pydefect 0.10.1 for a charged supercell's images", "known_error": "In our tests on 16 lines of oxides with a gap, 11 shifts were 0.4 to 1.5 eV above the measured ones, by 1.1 on average, and the others, which were Ti's and those of the narrow-gap Bi₂O₂Se, were up to 0.8 below them."}, "notes": ["The hole leaves the supercell charged. The screening part includes a correction of +0.40 eV for its periodic images, with the electrons' permittivity of 5.7 to 6.2 that our DFT code gives in r²SCAN.", "Counted from the valence band's top, as the known error's measurements of such crystals are too, a shift tells as much of that top as of the atom's charge. Counted from the Fermi level, as most spectra are, the line would lie higher by up to that top's real distance from the conduction band. The top is r²SCAN's, whose error differs between kinds of state, so a small shift between two crystals with unlike tops may be the functional's.", "A positive shift is a higher binding energy than the reference's. The initial-state part is from the level's depth in the ground state, and the screening part is positive where the hole is screened less well than in the reference. Satellites, vibrations and surfaces are left out.", "The level's depth is from the crystal's own cell, and the screening part from two runs of the supercell with the same settings, with the hole and without. There the hole's atom is a species of its own, and the others may have softer PAW files.", "The reference was calculated at its measured structure.", "The remaining notes are on the crystal's structure and ground state.", "The gap in r²SCAN+rVV10 is typically 20 to 30% too narrow, by our tests."], "structure": {"origin_choice": 2, "cell": {"a": 3.979, "c": 5.012}, "sites": [["Pb", "2c", 0.25, 0.25, 0.2363], ["O", "2a", 0.75, 0.25, 0]], "relaxed_in": "r²SCAN+rVV10", "starting_structure": "a measured one from the Crystallography Open Database"}, "values": {"binding_energy_from_the_valence_band_top_eV": 528.33, "binding_energy_shift_eV": -1.67, "initial_state_part_eV": -2.26, "screening_part_eV": 0.59, "counted_from": "the valence band's top", "reference_counted_from": "the Fermi level"}, "ground_state": {"method": "r²SCAN+rVV10", "program": "our DFT code", "energy_above_hull_meV_per_atom": 0, "magnetic_order": "none"}, "run_times": {"this_property": ["Our DFT code, r²SCAN DFPT permittivity and Born charges with their ground state (4 atoms, 200 k-points, further k-points of its own for the field's response): 37 s on 4 vCPUs (Intel Xeon).", "pydefect, image-charge correction: 1 s on 4 vCPUs (Intel Xeon).", "Its runs, timed or not, include those on its reference."]}}